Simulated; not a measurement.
{"formula": "C12H8F2N2O2", "space_group": "P-1", "property": "spin–orbit splittings at the band edges", "method": {"name": "r²SCAN with spin–orbit coupling", "program": "dft", "known_error": "In our tests on 11 semiconductors with no atom heavier than tellurium, r²SCAN's split-off energies were typically 5% under the measured ones (in Carrier and Wei, arXiv:cond-mat/0403409), while its gaps are usually too narrow, and its spin splittings have had only one test against measurement (Sakano et al., arXiv:1205.3005)."}, "notes": ["The bands, and so the gap, were made self-consistent with spin–orbit coupling, with no atom moved.", "The crystal has an inversion, which with time reversal keeps every level twofold, so no band's spins are split.", "Coordinates of k are in the reciprocal axes of the conventional cell.", "The remaining notes are on the crystal's structure and ground state.", "In a crystal of molecules, the gap in r²SCAN+rVV10 was typically 35 to 45% narrower than by G₀W₀ in our tests."], "values": {"r²SCAN_gap_without_the_coupling_eV": 2.29, "r²SCAN_gap_with_the_coupling_eV": 2.29, "valence_top_at": "near k = (0.5, −0.48, 0.52)", "conduction_bottom_at": "near k = (0.35, 0.06, −0.25)", "valence_spin_splitting_meV": 0, "valence_spin_splitting_coefficient_α_eV_Å": 0, "conduction_spin_splitting_meV": 0, "conduction_spin_splitting_coefficient_α_eV_Å": 0}, "structure": {"cell": {"a": 4.199, "b": 9.289, "c": 13.36, "alpha": 105.95, "beta": 88.82, "gamma": 96.74}, "sites": [["C", "2i", 0.0483, 0.427, 0.195], ["C", "2i", 0.0489, 0.8364, 0.892], ["C", "2i", 0.1042, 0.2792, 0.1889], ["C", "2i", 0.1502, 0.5415, 0.8753], ["C", "2i", 0.2238, 0.6927, 0.5705], ["C", "2i", 0.2427, 0.8021, 0.9632], ["C", "2i", 0.2965, 0.6549, 0.9564], ["C", "2i", 0.3031, 0.97, 0.6071], ["C", "2i", 0.3684, 0.8838, 0.2509], ["C", "2i", 0.378, 0.84, 0.6297], ["C", "2i", 0.4041, 0.1412, 0.2857], ["C", "2i", 0.4327, 0.1108, 0.666], ["H", "2i", 0.014, 0.9514, 0.8974], ["H", "2i", 0.0862, 0.4101, 0.5348], ["H", "2i", 0.1391, 0.9574, 0.5432], ["H", "2i", 0.2667, 0.7763, 0.2004], ["H", "2i", 0.3564, 0.8926, 0.026], ["H", "2i", 0.376, 0.2131, 0.6501], ["H", "2i", 0.4171, 0.3639, 0.3122], ["H", "2i", 0.4539, 0.6287, 0.0104], ["O", "2i", 0.0167, 0.6954, 0.4985], ["O", "2i", 0.2782, 0.5724, 0.5872], ["N", "2i", 0.2872, 0.0048, 0.2271], ["N", "2i", 0.3094, 0.2656, 0.2649], ["F", "2i", 0.1933, 0.5414, 0.2716], ["F", "2i", 0.2008, 0.3968, 0.8618]], "relaxed_in": "r²SCAN+rVV10", "starting_structure": "a measured one from the Crystallography Open Database"}, "ground_state": {"method": "r²SCAN+rVV10", "program": "dft", "energy_above_hull_meV_per_atom": 281, "magnetic_order": "none"}, "notes_on_the_results": {"notes": ["Without the coupling, neither edge is a threefold level that lies clear of the other bands, so no split-off energy is given.", "The remaining notes are on the crystal's structure and ground state.", "Its volume ends 5% smaller than in the measured structure from which it began. The calculation leaves out thermal and zero-point expansion."]}, "run_times": {"this_property": ["r²SCAN single point, 2 runs (52 atoms): 8 s (24 k-points) and 25 s (96 k-points) on 16 vCPUs (AMD EPYC).", "r²SCAN single point with band energies, 2 runs (52 atoms, 24 k-points): 16 s (bands at 60 k-points) and 29 s (bands at 108 k-points) on 16 vCPUs (AMD EPYC).", "r²SCAN+SOC single point with band energies (52 atoms, 24 k-points, with a search for the band edges over many further k-points): 35 s on 16 vCPUs (AMD EPYC).", "Together these used 30 vCPU-minutes."]}}